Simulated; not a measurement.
{"molecule": "Se(CF3)2", "what": "The cross section and rate for the ionisation of bis(trifluoromethyl)selenium by electrons, with its polarisability, in the gas", "formula": "C2F6Se", "ligands": {"CF3": "trifluoromethyl"}, "about": "Each species is calculated as one molecule in vacuum, in its lowest form found. Molecules are chosen to fill series, and some have never been made.", "series": ["The ions of M(CF3)2, in the gas", "The ions of Se(CF3)X, in the gas", "The ions of SeX2, in the gas", "The ions of SeH₂₋ₙ(CF3)ₙ, in the gas", "The ions of SeMe₂₋ₙ(CF3)ₙ, in the gas", "The ions of Se(CF3)₂₋ₙClₙ, in the gas"], "method": {"structure": "The lowest form found of the neutral, a singlet, from starts that the learned potential OrbMol-v2 proposed. It was relaxed in ωB97X-D3(BJ), in PySCF.", "cross_section": "The binary-encounter-Bethe (BEB) model of Kim and Rudd (Phys. Rev. A 50, 3954), a formula with no fitted constant, on the binding and kinetic energies of Hartree–Fock orbitals from PySCF 2.15.1. Those are in def2-TZVP. The level with the largest share (95%) of the orbital that ωB97X-D3(BJ)'s ion lacks is moved to ωB97M-V's vertical ionisation energy, as is any that lies above that, and the others keep Hartree–Fock's energies, which are often too deep. The rates depend strongly on those levels, so they're rougher than the peak. It's the total over all the ions that a collision gives, but leaves out excitation followed by autoionisation. Orbitals of like energies are listed together. Atoms beyond Ne have that basis uncontracted, and SBKJC core potentials, after Huo and Kim (Chem. Phys. Lett. 319, 576). Ionisation from those cores is left out.", "on_G₀W₀'s_levels": "The same sum, on ωB97X-D3(BJ)'s orbitals in that basis, with their binding energies from PySCF's G₀W₀ (density-fitted, by analytic continuation), and with no level moved. Each estimates a band of the photoelectron spectrum, without spin–orbit coupling, though beyond about 20 eV a real band often breaks up into satellites. Levels that DFT puts deeper than 40 eV only keep DFT's energies, and are marked so. A level's make-up is Löwdin's, in the free atoms' orbitals.", "dipole_and_polarisability": "ωB97M-V without its VV10 term, in PySCF, with all electrons in x2c-TZVPPall and diffuse functions. The polarisability is the electronic part alone, from the dipole in small static fields."}, "checks_against_measurements": ["On 13 measured peak cross sections of main-group molecules (etchants, CO2 and halides of Si, Ga, Ge and Sn), BEB on Hartree–Fock's levels is off by a mean of 1.54 Å² (20.6%), and it misses the limits that were set beforehand (20% in values, 50% in their differences, and 85% of those with the right sign). Its mean signed error is -9.8%, and its largest is 3.71 Å². Its differences between related molecules are 38% off, and 10 of the 11 that are clearly not zero have the right sign. On those 13, BEB on G₀W₀'s levels is off by 22.7%, and misses the limits too. On 7 more (alcohols, oxides of nitrogen and C2H2), which are too few to judge, the two are off by 12.5% and 20.6%, or 16.1% and 19.5% with a rough value for SiMe4.", "The rates, and the cross sections away from the peak, aren't checked.", "On 240 measured photoelectron bands up to 20 eV, of 50 small closed-shell molecules with no metal (matched in order), G₀W₀ is off by a mean of 0.24 eV (1.6%) and at most 1.0 eV, which passes the limit of 3% that was set beforehand. On 58 measured first bands of closed shells, many with heavy atoms, G₀W₀ is off by a mean of 0.15 eV (1.3%) and at most 0.5 eV, which passes the limit of 3% that was set beforehand. Radicals' aren't checked.", "On 16 measured polarisabilities (of hydrides, halides, three metallocenes and OsO4), ωB97M-V is off by a mean of 0.31 Å³ (3.6%), which passes the limit of 6% that was set beforehand, as do its trends. It had no case like this one, so this counts as unchecked."], "vertical_ionisation_energy_eV": {"ωB97M-V": 10.48, "PBE0-D3(BJ)": 10.39, "r²SCAN-D4": 10.3, "B2GP-PLYP-D3(BJ)": 10.52, "CCSD(T)": 10.59}, "Hartree–Fock_orbitals_[binding_eV,kinetic_eV,electrons]": [[11.1, 20.2, 2, "moved to the ionisation energy"], [13.8, 39.3, 2], [14.8, 59.4, 2], [18.5, 93.8, 8], [18.9, 90.0, 4], [20.0, 85.0, 8], [21.0, 65.1, 2], [22.7, 68.6, 2], [23.2, 74.5, 8], [25.7, 65.1, 2], [27.1, 79.8, 2], [29.4, 38.8, 2], [45.2, 105.1, 8], [47.8, 91.3, 4], [314.4, 436.6, 4], [717.4, 1013.4, 12]], "BEB_cross_section_Å²": {"12 eV": 0.232, "15 eV": 0.739, "20 eV": 1.84, "30 eV": 4.99, "50 eV": 8.82, "70 eV": 10.4, "100 eV": 11.2, "200 eV": 10.2, "500 eV": 6.69, "1000 eV": 4.26}, "its_peak": {"eV": 110, "Å²": 11.2}, "BEB_rate_coefficient_for_Maxwellian_electrons_m³_per_s": {"kT = 2 eV": {"value": 1.2e-16, "with_the_methods'_highest_and_lowest_ionisation_energies": [1.1e-16, 1.3e-16]}, "kT = 3 eV": {"value": 1.1e-15, "with_the_methods'_highest_and_lowest_ionisation_energies": [1e-15, 1.1e-15]}, "kT = 5 eV": {"value": 7.8e-15, "with_the_methods'_highest_and_lowest_ionisation_energies": [7.6e-15, 8.1e-15]}, "kT = 10 eV": {"value": 5e-14, "with_the_methods'_highest_and_lowest_ionisation_energies": [5e-14, 5.1e-14]}}, "on_G₀W₀'s_levels": {"G₀W₀_levels_[binding_eV,kinetic_eV,electrons,make-up]": [[10.6, 23.1, 2, "91% Se 4p"], [13.0, 46.8, 2, "50% Se 4p, 31% F 2p"], [13.6, 66.6, 2, "53% F 2p, 27% Se 4p"], [15.8, 96.9, 4, "100% F 2p"], [16.3, 94.0, 4, "99% F 2p"], [16.6, 89.6, 4, "97% F 2p"], [17.5, 85.3, 8, "99% F 2p"], [18.6, 60.9, 2, "63% F 2p, 23% Se 4s"], [20.2, 64.4, 2, "62% F 2p, 25% C 2p"], [20.9, 75.9, 8, "72% F 2p"], [23.0, 73.4, 2, "57% F 2p"], [24.1, 82.9, 2, "53% F 2p, 21% F 2s"], [25.8, 32.2, 2, "44% Se 4s, 23% C 2p"], [38.9, 105.5, 8, "81% F 2s"], [40.3, 89.6, 4, "68% F 2s, 21% C 2s", "DFT's"], [287.6, 436.0, 4, "100% C 1s", "DFT's"], [675.5, 1012.8, 12, "100% F 1s", "DFT's"]], "BEB_cross_section_Å²": {"12 eV": 0.203, "15 eV": 0.782, "20 eV": 2.46, "30 eV": 6.42, "50 eV": 10.8, "70 eV": 12.5, "100 eV": 13.2, "200 eV": 11.8, "500 eV": 7.71, "1000 eV": 4.88}, "its_peak": {"eV": 105, "Å²": 13.2}, "BEB_rate_coefficient_for_Maxwellian_electrons_m³_per_s": {"kT = 2 eV": 1.3e-16, "kT = 3 eV": 1.2e-15, "kT = 5 eV": 9.6e-15, "kT = 10 eV": 6.3e-14}, "agreement": "Its first level, at 10.55 eV, is 1% above ωB97M-V's vertical ionisation energy. Its peak is 18% above that on Hartree–Fock's levels, and its rate at kT = 3 eV is 15% above theirs."}, "in_ωB97M-V": {"dipole_moment_D": 1.17, "mean_polarisability_Å³": 8.74}, "atoms_in_ωB97X-D3(BJ)_Å": "Se 0.000 0.000 0.000; F -1.639 1.897 -0.921; C -1.081 1.615 0.263; F -0.356 2.667 0.643; F -2.052 1.444 1.160; F 1.320 -1.289 1.931; C 0.440 -0.280 1.890; F 0.996 0.792 2.455; F -0.620 -0.623 2.621", "run_times": ["ωB97X-D3(BJ) relaxations of a neutral species, with its vibrations, and its single points in four functionals and with spin–orbit coupling, and its ions at that structure, its Hartree–Fock orbitals and its dipole in small fields, in PySCF (9 atoms): 501 s on 8 vCPUs (AMD EPYC).", "ωB97X-D3(BJ) single points of a neutral and its cation, with the neutral's Hartree–Fock orbitals and G0W0 levels, in PySCF (9 atoms): 133 s on 8 vCPUs (AMD EPYC)."]}